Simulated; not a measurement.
{"material": "amorphous La₂O₃", "defect": "O vacancy", "method": "These results are calculated by density functional theory, in the hybrid HSE06 unless a key names another functional. The film is modelled by 6 periodic cells, with no surface, which were chosen from 9 for a low energy and a wide gap. First the learned potential PET-MAD-S 1.6 quenched them from the melt at about 400 K/ps, with springs to keep hot anions from pairing. r²SCAN then aged each by keeping whichever of over 100 local disturbances lowered it, and r²SCAN+rVV10 relaxed it to zero stress. Plain r²SCAN then relaxed its atoms once more. Each site is a random O atom of a cell. The film only relaxes about the defect, and isn't melted or annealed with it. The search can move the defect by a bond or more, and to another place at each charge. Our plane-wave PAW DFT code relaxed each charge at fixed volume and spin, first in r²SCAN (500 eV) from distorted starts and from the neighbouring charges' structures, and then in HSE06 (450 eV) from the best of those, at Γ. Spin–orbit coupling and zero-point motion are left out. Charged cells have Kumagai and Oba's correction, and vertical levels that of Gake et al., both in our own code, with the film's dielectric constants from perturbation theory in r²SCAN, at Γ in one to three of its cells. A carrier that is trapped away from the defect gets a point charge of its own, even in a neutral cell. Where such a neutral has one pair and no spin, the defect's point charge is shifted by the dipole of the ions' moves. With a distant carrier the correction is rough, and can be off by more than the error stated below.", "known_error": "In our tests, mostly on vacancies, H and main-group guests in oxides and nitrides, a site's thermodynamic level in HSE06 moved by 0.05 eV in VASP at the same structures (root mean square), by 0.2 in a cell four times as large, and by 0.2 with 60% more starts, which moved a mean of six sites by 0.1. Most hardly moved, and a few by 1 eV or more. Those starts moved HSE06's vertical levels by 0.4 eV, and formation energies in both HSE06 and r²SCAN by 0.2, apart from two sites in Si₃N₄. Where we compared them, HSE06's gaps of such cells lay from about 1.5 eV under measured ones (SiO₂ and AlN) to about 1 over (Nb₂O₅), so whether a level near an edge is in a real film's gap isn't settled.", "check_against_measurements": "In HSE06, eleven vertical levels in amorphous oxides were 0.9 eV from measured absorption, photoemission and detrapping energies (root mean square), which misses our bar of 0.6, though an absorption also has the attraction that these leave out. The error in a change was 1.2 eV, against 2.1 for predicting none. HSE06's thermodynamic levels in two silicate glasses failed against redox potentials in melts: under 80% of pairs were in order, and changes were worse than predicting none. A melt compensates each charge and these cells don't, and the errors follow the defect's charge, by about 1 eV for each unit.", "definitions": "A level is the Fermi level at which two relaxed charges are equal in energy, whatever barrier lies between them. A vertical level keeps the atoms of its first charge, and has no attraction between electron and hole. Each method's edges are its own highest filled and lowest empty levels of the same cell with nothing added. They can be tail states, and they and the film's own traps can lie on the miscoordinated atoms that a fast quench leaves. U is the level at which a charge gains an electron less that at which it loses one. It is given only at sites where every carrier is on or beside the defect, so its mean needn't be the difference of the mean levels. A carrier counts as spread if under about half of it lies in a sphere of 15 atoms' volume. So small a cell can't hold a shallow, hydrogen-like state. A state with no unpaired electron is spin-restricted. Some vertical levels' final states were also tried with two unpaired electrons, of parallel or opposed spins, and the lowest that is on or beside the defect counts. Each method has its own state of each charge, which is the lowest that it found before any correction, except that one with a spread carrier has to be 0.7 eV lower to count, and one with a carrier trapped elsewhere 0.5 eV. Charges that weren't tried can be lower, as the film itself can trap further carriers. A bond is any contact within 0.45 Å of the covalent radii's sum that no third atom bridges at over 80°. But two cations, or two anions, that have two N or O neighbours in common count as bonded only if they share a filled orbital near the gap. Formation energies have the Fermi level at the method's own valence edge, and exchange atoms with O₂ molecules. They leave out what the glass itself gained, where undoing the defect shows a gain. That as first relaxed is of the vacancy where it was made, with no search. An atom's spin or share is that in its Voronoi cell. Where a state lists contacts between the film's cations, two that have an N or O neighbour in common appear only if they share a filled orbital near the gap. A real bond can be missing from that list.", "charges_tried": ["+2", "+1", "0", "−1", "−2"], "site": "2 of 12", "place_angstrom": [4.5, 4.07, 3.35], "bonds_of_the_O_that_was_there_in_r2scan": "La at 2.44, La at 2.45, La at 2.46, La at 2.67, La at 2.75 Å", "the_host_cells_atoms_by_number_of_bonds_in_r2scan": {"La": {"5": 3, "6": 22, "7": 17}, "O": {"3": 2, "4": 45, "5": 16}}, "structure_before_relaxing_made_from_the_r2scan_host": {"lattice_angstrom": [[12.335, 0.01, 0.877], [-0.002, 11.913, -0.196], [0.878, -0.191, 12.396]], "positions_angstrom": {"La1": [11.72, 5.11, 2.46], "La2": [-0.55, 11.29, 6.89], "La3": [0.9, 1.71, 1.1], "La4": [11.91, 8.24, 10.0], "La5": [2.47, 1.95, 6.88], "La6": [9.35, 4.81, 5.57], "La7": [5.28, 7.83, 4.28], "La8": [2.35, 6.82, 10.93], "La9": [1.89, 8.21, 2.51], "La10": [5.73, 7.85, 12.79], "La11": [8.53, 6.84, 8.87], "La12": [2.26, 8.27, 6.53], "La13": [7.99, 1.18, 5.45], "La14": [11.58, 1.24, 11.37], "La15": [8.39, 9.95, 6.96], "La16": [6.01, 4.24, 5.28], "La17": [12.45, 4.73, 8.74], "La18": [10.78, 10.87, 4.15], "La19": [6.68, 4.96, 1.93], "La20": [8.9, 7.6, 3.57], "La21": [12.09, 2.6, 5.4], "La22": [7.6, 1.67, 12.26], "La23": [9.28, 2.29, 2.24], "La24": [8.81, 10.61, 10.52], "La25": [4.78, 1.64, 3.23], "La26": [5.71, 0.94, 9.25], "La27": [4.99, 11.0, 5.89], "La28": [4.18, 5.23, 8.03], "La29": [11.47, 10.15, 0.89], "La30": [1.86, 11.37, 3.78], "La31": [7.36, 10.86, 2.18], "La32": [6.46, 4.61, 10.71], "La33": [4.02, 11.33, 0.02], "La34": [5.31, 8.68, 8.92], "La35": [8.42, 8.11, 0.33], "La36": [2.36, 10.85, 9.66], "La37": [3.16, 4.82, 1.18], "La38": [2.68, 2.66, 10.33], "La39": [10.42, 4.86, 11.69], "La40": [9.26, 2.66, 8.71], "La41": [11.43, 7.8, 6.16], "La42": [2.6, 4.99, 4.57], "O43": [13.7, 0.99, 9.83], "O44": [10.68, 9.62, 11.58], "O45": [9.04, 0.3, 3.48], "O46": [5.75, 0.48, 1.49], "O47": [4.12, 3.51, 6.28], "O48": [9.9, 0.02, 6.37], "O49": [3.83, 12.54, 10.68], "O50": [4.22, 10.81, 8.15], "O51": [10.41, 9.34, 8.23], "O52": [6.82, 8.51, 2.63], "O53": [7.16, 2.91, 3.63], "O54": [9.44, 6.22, 1.58], "O55": [1.07, 9.84, 7.94], "O56": [4.53, 5.93, 11.65], "O57": [6.68, -0.18, 10.95], "O58": [13.6, 3.72, 6.82], "O59": [6.92, 11.98, 7.09], "O60": [12.28, 0.83, 3.84], "O61": [8.77, 4.7, 9.81], "O62": [4.46, 9.42, 14.0], "O63": [2.85, 0.79, 2.04], "O64": [1.49, 7.08, 4.57], "O65": [8.97, 3.46, 13.06], "O66": [13.6, 8.9, 11.7], "O67": [9.36, 6.72, 6.78], "O68": [0.82, 0.82, 5.74], "O69": [2.44, 3.52, 12.39], "O70": [7.61, 9.08, 9.07], "O71": [3.99, 6.8, 2.36], "O72": [4.2, 6.32, 5.82], "O73": [7.81, 3.28, 6.62], "O74": [9.55, 9.46, 2.18], "O75": [2.21, 4.11, 8.59], "O76": [9.97, 7.04, 10.69], "O77": [10.15, 0.45, 9.63], "O78": [0.04, 12.14, -0.8], "O79": [4.74, 3.26, 9.47], "O80": [6.17, 6.3, 8.95], "O81": [8.75, 0.69, 0.34], "O82": [6.63, 6.41, 0.06], "O83": [7.11, 6.02, 4.21], "O84": [11.06, 3.02, 0.91], "O85": [7.36, 2.37, 10.06], "O86": [0.24, 6.95, 7.19], "O87": [5.2, 3.7, 0.49], "O88": [6.73, 9.67, 0.01], "O89": [1.15, 6.62, 0.94], "O90": [3.41, 9.48, 4.81], "O91": [10.41, 3.51, 3.92], "O92": [3.61, 9.33, -1.38], "O93": [6.29, -0.03, 4.3], "O94": [11.18, 3.22, 10.17], "O95": [3.25, 7.37, 8.6], "O96": [12.62, 5.98, 11.01], "O97": [12.51, -1.95, 6.03], "O98": [9.59, 9.13, 5.15], "O99": [1.11, 3.88, 2.87], "O100": [6.24, 9.04, 6.2], "O101": [10.73, 3.74, 7.1], "O102": [12.7, 9.93, 2.89], "O103": [10.87, 6.38, 4.28], "O104": [3.54, 0.73, 5.07]}}, "gap_in_hse06_ev": 4.82, "gap_in_r2scan_ev": 3.8, "levels": [{"charges": "+2/+1", "above_valence_edge_in_hse06_ev": 3.81, "below_conduction_edge_in_hse06_ev": 1.01, "above_valence_edge_in_r2scan_ev": 3.01}, {"charges": "+1/0", "above_valence_edge_in_hse06_ev": 4.15, "below_conduction_edge_in_hse06_ev": 0.68, "above_valence_edge_in_r2scan_ev": 3.4}, {"charges": "0/−1", "above_valence_edge_in_hse06_ev": null, "below_conduction_edge_in_hse06_ev": null, "notes_on_hse06": ["Here there is no value, as our model of point charges can't reliably place the carriers of charge −1."]}, {"charges": "−1/−2", "above_valence_edge_in_hse06_ev": null, "below_conduction_edge_in_hse06_ev": null, "notes_on_hse06": ["Here there is no value, as our model of point charges can't reliably place the carriers of charge −1 and −2."]}, {"charges": "+1/−1", "above_valence_edge_in_hse06_ev": null, "below_conduction_edge_in_hse06_ev": null, "notes_on_hse06": ["Here there is no value, as our model of point charges can't reliably place the carriers of charge −1."]}], "vertical_levels": [{"from_charge": "+1", "to_charge": "+2", "above_valence_edge_in_hse06_ev": 2.73, "below_conduction_edge_in_hse06_ev": 2.09}, {"from_charge": "+1", "to_charge": "0", "above_valence_edge_in_hse06_ev": 4.7, "below_conduction_edge_in_hse06_ev": 0.12}, {"from_charge": "0", "to_charge": "+1", "above_valence_edge_in_hse06_ev": 3.5, "below_conduction_edge_in_hse06_ev": 1.32}], "u_by_charge_in_hse06_ev": {"+1": 0.34}, "neutral_formation_energy_as_first_relaxed_in_hse06_ev": 6.22, "neutral_formation_energy_as_first_relaxed_in_r2scan_ev": 6.32, "gained_by_the_glass_itself_in_hse06_ev": 0.15, "states_in_hse06": [{"charge": "+2", "unpaired_electrons": 0, "lowest_of_the_charges_tried_at_fermi_levels": "unknown, as one charge has no reliable energy", "formation_energy_in_hse06_ev": -2.06, "formation_energy_in_r2scan_ev": -0.3, "correction_included_in_hse06_ev": 0.12, "O_atoms_that_moved_over_1.2_angstrom_and_may_have_moved_the_defect": 8, "other_minima": [{"uncorrected_energy_over_this_in_hse06_ev": 0.27, "unpaired_electrons": 0}, {"uncorrected_energy_over_this_in_hse06_ev": 0.67, "unpaired_electrons": 0}], "unpaired_electrons_tried_in_either_method": [0], "starts": {"HSE06": 4, "r²SCAN": 17}, "largest_force_ev_per_angstrom": 0.02, "relaxed_positions_of_atoms_that_moved_over_0.15_angstrom": {"La1": [12.11, 4.74, 2.12], "La3": [1.08, 1.4, 1.2], "La4": [11.6, 8.44, 9.97], "La5": [2.59, 2.05, 6.75], "La6": [9.48, 4.84, 4.93], "La7": [5.4, 7.77, 4.53], "La8": [2.01, 7.54, 11.11], "La9": [0.83, 8.04, 2.53], "La10": [5.05, 7.73, 13.56], "La11": [8.58, 6.94, 8.65], "La12": [2.45, 8.34, 6.88], "La13": [8.18, 1.35, 5.66], "La14": [11.5, 1.65, 11.31], "La15": [8.43, 9.92, 6.73], "La16": [6.13, 4.31, 5.53], "La17": [12.88, 4.99, 9.04], "La19": [6.65, 5.19, 2.06], "La20": [9.31, 7.8, 3.05], "La22": [7.41, 1.63, 12.53], "La23": [9.4, 2.2, 2.14], "La24": [8.58, 11.22, 10.04], "La25": [4.66, 1.61, 3.42], "La26": [6.08, 1.49, 8.94], "La27": [4.98, 11.07, 6.26], "La28": [4.37, 5.33, 8.4], "La29": [10.51, 10.62, 0.64], "La30": [2.11, 11.03, 3.85], "La31": [7.01, 10.77, 2.97], "La32": [6.9, 4.58, 10.82], "La33": [3.94, 11.2, 0.11], "La34": [5.39, 8.64, 9.66], "La35": [7.56, 8.52, -0.04], "La37": [3.27, 4.57, 1.15], "La38": [2.91, 2.38, 10.31], "La39": [10.33, 5.15, 11.71], "La40": [9.44, 2.95, 8.62], "La42": [2.58, 5.17, 4.61], "O43": [13.46, 0.99, 10.38], "O44": [9.98, 9.9, 11.24], "O46": [5.79, 0.18, 1.74], "O47": [4.14, 3.33, 5.19], "O48": [9.92, -0.23, 6.35], "O49": [3.17, 12.32, 11.48], "O50": [4.05, 9.75, 8.09], "O51": [10.4, 9.13, 7.98], "O52": [6.02, 8.52, 2.4], "O53": [7.69, 3.34, 3.98], "O54": [8.4, 6.62, 1.16], "O56": [5.0, 3.52, 10.04], "O57": [6.4, 0.02, 11.01], "O58": [13.42, 3.93, 6.86], "O59": [7.21, 11.92, 7.35], "O60": [12.59, 0.57, 4.08], "O61": [8.84, 4.89, 9.66], "O62": [3.48, 9.23, 14.42], "O63": [2.98, 0.49, 2.21], "O65": [8.48, 3.78, 12.75], "O66": [13.0, 9.44, 11.62], "O67": [9.73, 6.17, 6.78], "O68": [0.74, 0.93, 6.0], "O69": [2.38, 3.3, 12.39], "O70": [7.57, 9.21, 8.92], "O71": [4.22, 6.05, 2.96], "O72": [4.41, 6.16, 6.17], "O73": [7.02, 3.08, 7.2], "O74": [8.67, 9.62, 1.7], "O75": [2.53, 3.89, 8.52], "O76": [9.63, 7.22, 10.67], "O77": [10.3, 0.67, 9.42], "O78": [-1.05, 12.76, 0.15], "O79": [3.88, 0.93, 8.4], "O80": [6.29, 6.39, 9.28], "O81": [8.64, 0.94, 0.1], "O82": [5.12, 5.92, 0.26], "O83": [7.34, 6.15, 4.31], "O84": [10.62, 3.73, 0.66], "O85": [7.8, 2.33, 10.21], "O86": [0.32, 7.1, 7.37], "O87": [5.08, 3.22, 1.64], "O88": [5.38, 9.15, -0.47], "O89": [1.7, 6.61, 0.81], "O90": [3.67, 9.4, 5.18], "O91": [10.88, 3.38, 3.51], "O92": [2.74, 9.49, -1.3], "O93": [6.24, 0.49, 4.7], "O94": [11.28, 3.59, 9.97], "O95": [3.17, 7.05, 9.1], "O96": [12.47, 6.34, 11.15], "O97": [12.52, -2.09, 5.62], "O98": [9.68, 8.97, 4.98], "O99": [1.56, 3.86, 2.82], "O100": [6.63, 9.6, 5.22], "O101": [10.02, 2.99, 6.28], "O102": [11.35, 9.18, 2.44], "O103": [11.07, 6.35, 3.7], "O104": [3.5, 0.48, 5.24]}}, {"charge": "+1", "unpaired_electrons": 1, "carriers": "on or beside the defect", "lowest_of_the_charges_tried_at_fermi_levels": "unknown, as one charge has no reliable energy", "formation_energy_in_hse06_ev": 1.75, "formation_energy_in_r2scan_ev": 2.7, "correction_included_in_hse06_ev": 0.01, "O_atoms_that_moved_over_1.2_angstrom_and_may_have_moved_the_defect": 9, "atoms_with_most_spin": [{"atom": "La16", "spin": 0.21, "from_where_the_vacancy_was_made_angstrom": 2.8, "bonds": "O at 2.24, O at 2.25, O at 2.34, O at 2.66, O at 3.11, La at 3.52 Å"}, {"atom": "La11", "spin": 0.15, "from_where_the_vacancy_was_made_angstrom": 7.2, "bonds": "O at 2.29, O at 2.33, O at 2.36, O at 2.46, O at 2.52, O at 3.07 Å"}, {"atom": "La7", "spin": 0.11, "from_where_the_vacancy_was_made_angstrom": 4.1, "bonds": "O at 2.30, O at 2.35, O at 2.51, O at 2.54, O at 2.60, O at 2.65 Å"}], "other_minima": [{"uncorrected_energy_over_this_in_hse06_ev": 0.54, "unpaired_electrons": 1}], "unpaired_electrons_tried_in_either_method": [1], "starts": {"HSE06": 4, "r²SCAN": 33}, "largest_force_ev_per_angstrom": 0.009, "relaxed_positions_of_atoms_that_moved_over_0.15_angstrom": {"La1": [12.12, 4.73, 2.14], "La3": [1.07, 1.4, 1.21], "La4": [11.61, 8.42, 9.97], "La5": [2.59, 2.04, 6.78], "La6": [9.51, 4.82, 4.96], "La7": [5.5, 7.69, 4.71], "La8": [2.03, 7.56, 11.14], "La9": [0.78, 8.06, 2.49], "La10": [5.1, 7.68, 13.75], "La11": [8.5, 6.84, 8.63], "La12": [2.51, 8.3, 6.89], "La13": [8.2, 1.28, 5.68], "La14": [11.52, 1.65, 11.3], "La15": [8.43, 9.83, 6.78], "La16": [6.2, 4.24, 5.57], "La17": [12.92, 4.98, 9.05], "La19": [6.68, 5.13, 2.09], "La20": [9.23, 7.77, 3.03], "La21": [12.19, 2.49, 5.4], "La22": [7.41, 1.55, 12.55], "La23": [9.4, 2.19, 2.12], "La24": [8.6, 11.23, 10.03], "La25": [4.66, 1.6, 3.46], "La26": [6.09, 1.45, 8.97], "La27": [4.98, 11.05, 6.27], "La28": [4.43, 5.38, 8.4], "La29": [10.45, 10.63, 0.63], "La30": [2.1, 11.03, 3.88], "La31": [6.99, 10.72, 2.99], "La32": [6.88, 4.53, 10.91], "La33": [3.88, 11.16, 0.16], "La34": [5.39, 8.65, 9.73], "La35": [7.55, 8.49, -0.13], "La37": [3.27, 4.53, 1.22], "La38": [2.94, 2.41, 10.33], "La39": [10.34, 5.14, 11.71], "La40": [9.45, 2.93, 8.63], "La41": [11.46, 7.71, 6.31], "La42": [2.55, 5.18, 4.66], "O43": [13.49, 1.05, 10.37], "O44": [9.99, 9.86, 11.2], "O46": [5.76, 0.14, 1.78], "O47": [4.15, 3.34, 5.3], "O48": [9.9, -0.31, 6.35], "O49": [3.16, 12.34, 11.51], "O50": [4.07, 9.75, 8.1], "O51": [10.44, 9.13, 7.97], "O52": [6.04, 8.47, 2.57], "O53": [7.69, 3.29, 4.04], "O54": [8.34, 6.61, 1.09], "O56": [5.04, 3.48, 10.03], "O57": [6.4, -0.05, 11.03], "O58": [13.4, 3.88, 6.89], "O59": [7.23, 11.84, 7.4], "O60": [12.56, 0.53, 4.07], "O61": [8.79, 4.84, 9.71], "O62": [3.47, 9.25, 14.39], "O63": [2.96, 0.5, 2.25], "O64": [1.29, 7.08, 4.52], "O65": [8.56, 3.65, 12.86], "O66": [12.98, 9.43, 11.63], "O67": [9.86, 6.05, 6.87], "O68": [0.77, 0.88, 5.97], "O69": [2.41, 3.31, 12.4], "O71": [4.3, 5.97, 3.1], "O72": [4.0, 6.34, 6.25], "O73": [7.06, 2.96, 7.2], "O74": [8.6, 9.59, 1.64], "O75": [2.59, 3.92, 8.53], "O76": [9.66, 7.17, 10.63], "O77": [10.34, 0.68, 9.4], "O78": [-1.05, 12.77, 0.13], "O79": [3.89, 0.9, 8.42], "O80": [6.27, 6.38, 9.55], "O81": [8.66, 0.86, 0.08], "O82": [5.11, 5.87, 0.36], "O83": [7.49, 6.11, 4.19], "O84": [10.66, 3.72, 0.65], "O85": [7.83, 2.25, 10.24], "O86": [0.39, 7.09, 7.36], "O87": [5.07, 3.16, 1.63], "O88": [5.31, 9.09, -0.34], "O89": [1.71, 6.59, 0.85], "O90": [3.7, 9.39, 5.18], "O91": [10.87, 3.36, 3.52], "O92": [2.71, 9.56, -1.33], "O93": [6.23, 0.46, 4.72], "O94": [11.28, 3.59, 9.97], "O95": [3.24, 7.08, 9.19], "O96": [12.5, 6.33, 11.16], "O97": [12.51, -2.11, 5.6], "O98": [9.66, 8.9, 4.99], "O99": [1.54, 3.79, 2.84], "O100": [6.65, 9.61, 5.25], "O101": [10.03, 2.91, 6.29], "O102": [11.3, 9.18, 2.42], "O103": [11.01, 6.32, 3.65], "O104": [3.51, 0.49, 5.26]}}, {"charge": "0", "unpaired_electrons": 0, "carriers": "on or beside the defect", "lowest_of_the_charges_tried_at_fermi_levels": "unknown, as one charge has no reliable energy", "formation_energy_in_hse06_ev": 5.9, "formation_energy_in_r2scan_ev": 6.11, "O_atoms_that_moved_over_1.2_angstrom_and_may_have_moved_the_defect": 10, "other_minima": [{"uncorrected_energy_over_this_in_hse06_ev": -0.07, "unpaired_electrons": 2, "carriers": "some trapped elsewhere in the film"}, {"uncorrected_energy_over_this_in_hse06_ev": 0.32, "unpaired_electrons": 2, "carriers": "some trapped elsewhere in the film"}, {"uncorrected_energy_over_this_in_hse06_ev": 0.47, "unpaired_electrons": 0}], "unpaired_electrons_tried_in_either_method": [0, 2], "starts": {"HSE06": 8, "r²SCAN": 43}, "largest_force_ev_per_angstrom": 0.022, "relaxed_positions_of_atoms_that_moved_over_0.15_angstrom": {"La1": [12.11, 4.78, 2.15], "La3": [1.07, 1.46, 1.2], "La4": [11.61, 8.46, 9.95], "La5": [2.59, 2.08, 6.79], "La6": [9.5, 4.87, 4.97], "La7": [5.53, 7.69, 4.8], "La8": [2.05, 7.61, 11.13], "La9": [0.77, 8.13, 2.45], "La10": [5.14, 7.71, 13.83], "La11": [8.47, 6.83, 8.61], "La12": [2.54, 8.37, 6.93], "La13": [8.22, 1.28, 5.67], "La14": [11.52, 1.7, 11.3], "La15": [8.41, 9.81, 6.79], "La16": [6.21, 4.21, 5.56], "La17": [12.93, 5.04, 9.03], "La19": [6.69, 5.15, 2.1], "La20": [9.18, 7.8, 3.0], "La22": [7.41, 1.57, 12.55], "La23": [9.39, 2.25, 2.14], "La24": [8.61, 11.28, 10.01], "La25": [4.66, 1.64, 3.46], "La26": [6.09, 1.47, 8.96], "La27": [5.0, 11.09, 6.26], "La28": [4.48, 5.47, 8.39], "La29": [10.44, 10.68, 0.62], "La30": [2.1, 11.08, 3.88], "La31": [6.99, 10.74, 2.97], "La32": [6.87, 4.56, 10.95], "La33": [3.87, 11.19, 0.17], "La34": [5.41, 8.71, 9.74], "La35": [7.55, 8.54, -0.2], "La36": [2.41, 10.97, 9.55], "La37": [3.26, 4.57, 1.24], "La38": [2.95, 2.49, 10.32], "La39": [10.35, 5.19, 11.69], "La40": [9.45, 2.99, 8.62], "La41": [11.47, 7.74, 6.29], "La42": [2.54, 5.22, 4.68], "O43": [13.49, 1.13, 10.37], "O44": [10.01, 9.91, 11.17], "O46": [5.75, 0.17, 1.78], "O47": [4.13, 3.38, 5.34], "O48": [9.89, -0.31, 6.35], "O49": [3.17, 12.4, 11.51], "O50": [4.08, 9.84, 8.11], "O51": [10.46, 9.19, 7.95], "O52": [6.1, 8.47, 2.61], "O53": [7.76, 3.3, 3.99], "O54": [8.32, 6.65, 1.04], "O55": [1.01, 10.0, 7.89], "O56": [5.07, 3.51, 10.01], "O57": [6.41, -0.03, 11.03], "O58": [13.38, 3.9, 6.89], "O59": [7.24, 11.82, 7.42], "O60": [12.55, 0.55, 4.05], "O61": [8.76, 4.87, 9.74], "O62": [3.49, 9.3, 14.38], "O63": [2.95, 0.55, 2.27], "O64": [1.22, 7.06, 4.42], "O65": [8.58, 3.66, 12.87], "O66": [12.99, 9.47, 11.64], "O67": [9.94, 6.04, 6.92], "O68": [0.78, 0.89, 5.95], "O69": [2.42, 3.37, 12.4], "O71": [4.34, 5.97, 3.15], "O72": [3.88, 6.41, 6.27], "O73": [7.07, 2.9, 7.16], "O74": [8.58, 9.63, 1.59], "O75": [2.6, 3.98, 8.51], "O76": [9.69, 7.21, 10.61], "O77": [10.35, 0.75, 9.39], "O78": [-1.04, 12.82, 0.1], "O79": [3.88, 0.97, 8.44], "O80": [6.27, 6.43, 9.66], "O81": [8.66, 0.89, 0.08], "O82": [5.1, 5.9, 0.4], "O83": [7.57, 6.13, 4.11], "O84": [10.67, 3.77, 0.66], "O85": [7.84, 2.26, 10.23], "O86": [0.43, 7.15, 7.34], "O87": [5.06, 3.18, 1.61], "O88": [5.29, 9.13, -0.3], "O89": [1.71, 6.62, 0.85], "O90": [3.72, 9.42, 5.19], "O91": [10.88, 3.39, 3.52], "O92": [2.7, 9.64, -1.34], "O93": [6.24, 0.5, 4.7], "O94": [11.29, 3.65, 9.96], "O95": [3.28, 7.18, 9.18], "O96": [12.53, 6.37, 11.14], "O97": [12.53, -2.1, 5.56], "O98": [9.66, 8.9, 4.98], "O99": [1.53, 3.8, 2.84], "O100": [6.66, 9.67, 5.23], "O101": [10.03, 2.9, 6.29], "O102": [11.28, 9.24, 2.4], "O103": [10.96, 6.35, 3.61], "O104": [3.52, 0.52, 5.27]}}, {"charge": "−1", "unpaired_electrons": 1, "carriers": "bound, but perhaps away from the defect", "lowest_of_the_charges_tried_at_fermi_levels": "unknown, as one charge has no reliable energy", "O_atoms_that_moved_over_1.2_angstrom_and_may_have_moved_the_defect": 11, "atoms_with_most_spin": [{"atom": "La1", "spin": 0.23, "from_where_the_vacancy_was_made_angstrom": 5.1, "bonds": "O at 2.29, O at 2.31, O at 2.51, O at 2.54, O at 2.57, O at 2.91 Å"}, {"atom": "La16", "spin": -0.19, "from_where_the_vacancy_was_made_angstrom": 2.8, "bonds": "O at 2.25, O at 2.25, O at 2.33, O at 2.82, La at 3.52 Å"}, {"atom": "La7", "spin": 0.1, "from_where_the_vacancy_was_made_angstrom": 4.1, "bonds": "O at 2.31, O at 2.35, O at 2.56, O at 2.59, O at 2.61, O at 2.67 Å"}], "other_minima": [{"uncorrected_energy_over_this_in_hse06_ev": 0.37, "unpaired_electrons": 1, "carriers": "some trapped elsewhere in the film"}, {"uncorrected_energy_over_this_in_hse06_ev": 0.57, "unpaired_electrons": 1}], "unpaired_electrons_tried_in_either_method": [1], "starts": {"HSE06": 5, "r²SCAN": 40}, "largest_force_ev_per_angstrom": 0.015, "relaxed_positions_of_atoms_that_moved_over_0.15_angstrom": {"La1": [12.1, 4.77, 2.19], "La3": [1.07, 1.45, 1.2], "La4": [11.64, 8.43, 9.89], "La5": [2.59, 2.08, 6.76], "La6": [9.47, 4.87, 5.05], "La7": [5.59, 7.67, 4.79], "La8": [2.02, 7.54, 11.12], "La9": [0.79, 8.07, 2.33], "La10": [5.14, 7.67, 13.8], "La11": [8.5, 6.81, 8.63], "La12": [2.56, 8.35, 6.91], "La13": [8.19, 1.26, 5.69], "La14": [11.51, 1.68, 11.31], "La15": [8.41, 9.77, 6.78], "La16": [6.18, 4.19, 5.56], "La17": [12.9, 5.02, 8.95], "La19": [6.71, 5.11, 2.12], "La20": [9.32, 7.74, 2.91], "La22": [7.43, 1.51, 12.57], "La23": [9.39, 2.25, 2.13], "La24": [8.63, 11.25, 10.0], "La25": [4.65, 1.6, 3.44], "La26": [6.08, 1.43, 8.99], "La27": [4.99, 11.07, 6.25], "La28": [4.49, 5.43, 8.39], "La29": [10.46, 10.65, 0.59], "La30": [2.1, 11.02, 3.86], "La31": [7.01, 10.7, 2.99], "La32": [6.89, 4.53, 10.96], "La33": [3.86, 11.15, 0.17], "La34": [5.41, 8.68, 9.74], "La35": [7.56, 8.52, -0.22], "La37": [3.28, 4.53, 1.22], "La38": [2.92, 2.47, 10.31], "La39": [10.45, 5.22, 11.74], "La40": [9.45, 2.97, 8.65], "La42": [2.56, 5.24, 4.64], "O43": [13.49, 1.09, 10.41], "O44": [10.04, 9.89, 11.13], "O46": [5.75, 0.12, 1.79], "O47": [4.11, 3.34, 5.3], "O48": [9.85, -0.33, 6.37], "O49": [3.18, 12.38, 11.51], "O50": [4.08, 9.83, 8.12], "O51": [10.45, 9.13, 7.91], "O52": [6.05, 8.5, 2.64], "O53": [7.68, 3.28, 4.03], "O54": [8.24, 6.61, 1.01], "O56": [5.06, 3.5, 10.03], "O57": [6.41, -0.07, 11.03], "O58": [13.4, 3.91, 6.84], "O59": [7.21, 11.79, 7.44], "O60": [12.56, 0.57, 4.06], "O61": [8.79, 4.85, 9.79], "O62": [3.49, 9.29, 14.36], "O63": [2.94, 0.51, 2.25], "O64": [1.31, 7.14, 4.33], "O65": [8.67, 3.53, 13.01], "O66": [13.0, 9.42, 11.61], "O67": [9.99, 6.01, 6.99], "O68": [0.74, 0.93, 5.99], "O69": [2.41, 3.36, 12.4], "O71": [4.41, 5.9, 3.17], "O72": [3.94, 6.37, 6.26], "O73": [7.02, 2.86, 7.17], "O74": [8.61, 9.58, 1.57], "O75": [2.59, 3.96, 8.49], "O76": [9.73, 7.19, 10.61], "O77": [10.35, 0.73, 9.38], "O78": [-1.04, 12.79, 0.1], "O79": [3.88, 0.97, 8.43], "O80": [6.28, 6.39, 9.67], "O81": [8.67, 0.81, 0.06], "O82": [5.13, 5.86, 0.41], "O83": [7.59, 6.14, 4.11], "O84": [10.73, 3.75, 0.67], "O85": [7.83, 2.26, 10.25], "O86": [0.48, 7.14, 7.23], "O87": [5.08, 3.12, 1.58], "O88": [5.29, 9.09, -0.31], "O89": [1.95, 6.62, 0.84], "O90": [3.72, 9.41, 5.18], "O91": [10.83, 3.41, 3.55], "O92": [2.69, 9.59, -1.33], "O93": [6.22, 0.48, 4.71], "O94": [11.3, 3.63, 9.98], "O95": [3.29, 7.15, 9.17], "O96": [12.56, 6.35, 10.94], "O97": [12.49, -2.03, 5.68], "O98": [9.63, 8.9, 4.91], "O99": [1.55, 3.79, 2.84], "O100": [6.65, 9.68, 5.23], "O101": [10.01, 2.88, 6.33], "O102": [11.32, 9.33, 2.44], "O103": [11.0, 6.33, 3.9], "O104": [3.48, 0.49, 5.24]}}, {"charge": "−2", "unpaired_electrons": 0, "carriers": "bound, but perhaps away from the defect", "lowest_of_the_charges_tried_at_fermi_levels": "unknown, as one charge has no reliable energy", "O_atoms_that_moved_over_1.2_angstrom_and_may_have_moved_the_defect": 10, "other_minima": [{"uncorrected_energy_over_this_in_hse06_ev": 0.61, "unpaired_electrons": 0}], "unpaired_electrons_tried_in_either_method": [0], "starts": {"HSE06": 3, "r²SCAN": 44}, "largest_force_ev_per_angstrom": 0.018, "relaxed_positions_of_atoms_that_moved_over_0.15_angstrom": {"La1": [12.1, 4.74, 2.18], "La3": [1.07, 1.42, 1.21], "La4": [11.65, 8.42, 9.88], "La5": [2.6, 2.09, 6.73], "La6": [9.45, 4.9, 5.09], "La7": [5.62, 7.63, 4.77], "La8": [1.98, 7.47, 11.12], "La9": [0.75, 8.0, 2.2], "La10": [5.15, 7.63, 13.79], "La11": [8.52, 6.79, 8.63], "La12": [2.57, 8.32, 6.91], "La13": [8.17, 1.27, 5.71], "La14": [11.49, 1.66, 11.34], "La15": [8.43, 9.76, 6.77], "La16": [6.15, 4.19, 5.55], "La17": [12.88, 5.0, 8.9], "La19": [6.72, 5.07, 2.12], "La20": [9.38, 7.7, 2.87], "La22": [7.43, 1.48, 12.58], "La24": [8.63, 11.22, 10.0], "La25": [4.63, 1.56, 3.44], "La26": [6.06, 1.42, 9.0], "La27": [4.98, 11.06, 6.25], "La28": [4.49, 5.4, 8.39], "La29": [10.49, 10.62, 0.59], "La30": [2.13, 10.89, 3.82], "La31": [7.03, 10.67, 3.01], "La32": [6.91, 4.5, 10.96], "La33": [3.87, 11.11, 0.18], "La34": [5.41, 8.63, 9.75], "La35": [7.58, 8.5, -0.21], "La37": [3.29, 4.49, 1.18], "La38": [2.9, 2.44, 10.3], "La39": [10.52, 5.25, 11.77], "La40": [9.47, 2.94, 8.68], "La42": [2.56, 5.26, 4.6], "O43": [13.46, 1.02, 10.5], "O44": [10.05, 9.87, 11.12], "O46": [5.76, 0.08, 1.8], "O47": [4.09, 3.32, 5.26], "O48": [9.83, -0.32, 6.4], "O49": [3.19, 12.35, 11.51], "O50": [4.1, 9.8, 8.12], "O51": [10.44, 9.11, 7.92], "O52": [6.05, 8.51, 2.64], "O53": [7.65, 3.27, 4.05], "O54": [8.22, 6.58, 1.0], "O56": [5.04, 3.48, 10.06], "O57": [6.42, -0.1, 11.03], "O58": [13.42, 3.95, 6.79], "O59": [7.19, 11.78, 7.45], "O60": [12.59, 0.59, 4.12], "O62": [3.51, 9.25, 14.31], "O63": [2.95, 0.45, 2.24], "O64": [1.34, 7.19, 4.26], "O65": [8.69, 3.46, 13.05], "O66": [13.02, 9.4, 11.6], "O67": [10.05, 6.0, 7.04], "O68": [0.66, 1.05, 6.11], "O69": [2.41, 3.32, 12.38], "O71": [4.46, 5.89, 3.18], "O72": [3.94, 6.35, 6.25], "O73": [6.95, 2.86, 7.18], "O74": [8.64, 9.56, 1.59], "O75": [2.57, 3.93, 8.48], "O76": [9.75, 7.18, 10.62], "O77": [10.33, 0.71, 9.41], "O78": [-1.04, 12.77, 0.16], "O79": [3.86, 0.96, 8.42], "O80": [6.28, 6.35, 9.66], "O81": [8.67, 0.77, 0.07], "O82": [5.16, 5.81, 0.41], "O83": [7.64, 6.14, 4.06], "O84": [10.74, 3.71, 0.68], "O85": [7.82, 2.24, 10.26], "O86": [0.51, 7.13, 7.19], "O87": [5.08, 3.07, 1.58], "O88": [5.31, 9.05, -0.33], "O89": [2.07, 6.58, 0.81], "O90": [3.72, 9.39, 5.17], "O91": [10.78, 3.42, 3.58], "O92": [2.7, 9.56, -1.33], "O93": [6.19, 0.45, 4.72], "O94": [11.31, 3.61, 9.99], "O95": [3.32, 7.11, 9.16], "O96": [12.58, 6.33, 10.85], "O97": [12.48, -1.95, 5.8], "O98": [9.65, 8.92, 4.9], "O99": [1.6, 3.78, 2.82], "O100": [6.64, 9.64, 5.26], "O101": [9.99, 2.88, 6.36], "O102": [11.4, 9.45, 2.48], "O103": [11.01, 6.33, 4.01], "O104": [3.43, 0.44, 5.23]}}]}